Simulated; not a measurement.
{"formula": "C24H46Cl2P2Pt", "space_group": "P-1", "property": "orbital make-up of the electronic states", "method": {"name": "r²SCAN+rVV10, with Löwdin's projections of the states", "program": "our DFT code", "known_error": "In our tests on 61 crystals, our DFT code and VASP agreed within 0.05 eV on a centre and 1 point on a share nine times in ten, but another choice of orbitals often changes a share by 10 to 60% of itself, and typically moves a centre by 0.1 eV, or by 0.3 for an early metal's d and 0.7 for a metal's p."}, "notes": ["Our DFT code projects the states on free atoms' orbitals, made orthogonal by Löwdin's method, and our own script averages over energy, so counts and shares are approximate.", "A shell's centre is the mean energy of the middle 80% of its filled states, over all its element's atoms, and its marks are the means around their 10% and 90% points. Its count includes its share of the bonds, so a formally empty shell has one too.", "Energies are from the valence-band top, and states are counted down to −12 eV, or −17 for C 2p, P 3p and Cl 3p. A shell may have gaps between its marks, so its centre is a mean and needn't be a level. Weight in a distant band can pull a mark far out, and the centre too.", "The shares of the highest filled and the lowest empty state are means over any states that are degenerate with them. Those within 0.3 eV can differ, since a flatter band nearby can outweigh that state.", "The rest of the states lies in shells that aren't named, such as most elements' outer s, or in no orbital, as between the atoms. Most metals' empty p shells aren't projected on, so their neighbours' counts and shares take in part of that weight.", "These states are calculated without spin–orbit coupling, which would split Pt 5d.", "The remaining notes are on the crystal's structure and ground state.", "In a crystal of molecules, the gap in r²SCAN+rVV10 was typically 35 to 45% narrower than by G₀W₀ in our tests.", "With spin–orbit coupling a gap in r²SCAN+rVV10 is usually too narrow, so it needn't be nearer the real one than the gap without."], "structure": {"cell": {"a": 8.15, "b": 9.147, "c": 9.2, "alpha": 85.64, "beta": 65.56, "gamma": 87.02}, "sites": [["Pt", "1a", 0, 0, 0], ["C", "2i", 0.0086, 0.3428, 0.8024], ["C", "2i", 0.0193, 0.7876, 0.4273], ["C", "2i", 0.104, 0.2657, 0.6451], ["C", "2i", 0.0958, 0.5145, 0.2064], ["C", "2i", 0.1849, 0.8711, 0.3094], ["C", "2i", 0.2509, 0.6889, 0.8676], ["C", "2i", 0.257, 0.5275, 0.2494], ["C", "2i", 0.2956, 0.8028, 0.1479], ["C", "2i", 0.3384, 0.7821, 0.7105], ["C", "2i", 0.3853, 0.6529, 0.1602], ["C", "2i", 0.4089, 0.6803, 0.5727], ["C", "2i", 0.4881, 0.8767, 0.7085], ["P", "2i", 0.1423, 0.7896, 0.0493], ["H", "2i", 0.0017, 0.4365, 0.2937], ["H", "2i", 0.0602, 0.1404, 0.4771], ["H", "2i", 0.0613, 0.6949, 0.4867], ["H", "2i", 0.1113, 0.3667, 0.8446], ["H", "2i", 0.1428, 0.9813, 0.2821], ["H", "2i", 0.1417, 0.4633, 0.0919], ["H", "2i", 0.1416, 0.6266, 0.8639], ["H", "2i", 0.1815, 0.1722, 0.6683], ["H", "2i", 0.2025, 0.3402, 0.5574], ["H", "2i", 0.2088, 0.5373, 0.378], ["H", "2i", 0.2329, 0.8551, 0.6981], ["H", "2i", 0.2758, 0.8849, 0.3675], ["H", "2i", 0.3, 0.6185, 0.5683], ["H", "2i", 0.3332, 0.4234, 0.2257], ["H", "2i", 0.3492, 0.6086, 0.8802], ["H", "2i", 0.4018, 0.8794, 0.076], ["H", "2i", 0.4087, 0.1898, 0.2682], ["H", "2i", 0.4358, 0.9589, 0.7979], ["H", "2i", 0.4739, 0.6226, 0.0391], ["H", "2i", 0.4759, 0.7414, 0.4576], ["H", "2i", 0.4761, 0.6674, 0.2184], ["H", "2i", 0.445, 0.0655, 0.4087], ["H", "2i", 0.5069, 0.6007, 0.587], ["Cl", "2i", 0.2073, 0.1526, 0.0214]], "relaxed_in": "r²SCAN+rVV10", "starting_structure": "a measured one from the Crystallography Open Database"}, "values": {"filled_shells": {"Pt 5d": {"electrons_per_atom": 8.8, "centre_eV": -1.81, "lower_mark_eV": -4.7, "upper_mark_eV": -0.1}, "C 2p": {"electrons_per_atom": 3.3, "centre_eV": null, "lower_mark_eV": null, "upper_mark_eV": -2.4}, "P 3p": {"electrons_per_atom": 2.9, "centre_eV": null, "lower_mark_eV": null, "upper_mark_eV": -0.8}, "H 1s": {"electrons_per_atom": 0.7, "centre_eV": -4.87, "lower_mark_eV": -9.0, "upper_mark_eV": -2.3}, "Cl 3p": {"electrons_per_atom": 5.5, "centre_eV": -2.22, "lower_mark_eV": -4.4, "upper_mark_eV": -0.3}}, "shares_within_0.3_eV_of_the_valence_band_top_percent": {"Pt 5d": 55, "Cl 3p": 42, "C 2p": 1, "the rest": 1}, "shares_within_0.3_eV_of_the_conduction_band_bottom_percent": {"Pt 5d": 36, "Cl 3p": 29, "P 3p": 12, "C 2p": 3, "H 1s": 3, "the rest": 17}, "shares_of_the_highest_filled_state_percent": {"Pt 5d": 55, "Cl 3p": 43, "C 2p": 1, "the rest": 1}, "shares_of_the_lowest_empty_state_percent": {"Pt 5d": 35, "Cl 3p": 28, "P 3p": 12, "H 1s": 4, "C 2p": 4, "the rest": 17}}, "ground_state": {"method": "r²SCAN+rVV10", "program": "our DFT code", "energy_above_hull_meV_per_atom": 54, "magnetic_order": "none"}, "notes_on_the_results": {"notes": ["Part of C 2p lies far down, among the s bands, which pull its lower mark down to −10.2 eV, and can pull its centre too, which comes out at −5.05 eV, so neither is given as a value.", "Part of P 3p lies far down, among the s bands, which pull its lower mark down to −11.7 eV, and can pull its centre too, which comes out at −4.34 eV, so neither is given as a value."]}, "run_times": {"this_property": ["Our DFT code, r²SCAN+rVV10 single point with density of states (75 atoms, 36 k-points, 336-point k-mesh for the density of states): 98 s on 16 vCPUs (AMD EPYC)."]}}